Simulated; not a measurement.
{"material": "amorphous Si₅₅La₃₆Mg₉ oxide", "nominal_atomic_percent": {"La": 13.19, "Mg": 3.3, "O": 63.37, "Si": 20.15}, "how_its_cells_were_made": "The learned potential PET-MAD-S 1.6 cooled 6 melts of about 99 atoms (starting temperature 3800 to 4300 K) at 84 to 94 K/ps, with its pressure corrected to DFT's, to 45% of their starting temperature, and then to 300 K in a few ps. VASP, in r²SCAN+rVV10 without spin, then relaxed each glass's atoms and volume at 0 K. Springs kept the hot anions from pairing. So fast a quench leaves more disorder than a real glass has, and the composition may really crystallise or unmix.", "cell": "Number 4 of 6. One cell's values scatter about the glass's.", "atoms_in_the_cell": {"La": 12, "Mg": 3, "O": 61, "Si": 20}, "structure": {"method": "A learned potential's quench, last relaxed in r²SCAN+rVV10 by our DFT code.", "cubic_cell_side_angstrom": 11.116, "positions_angstrom": {"La": [[0.72, 7.0, 0.33], [5.43, 0.21, 4.36], [8.07, 6.49, 2.11], [5.21, 3.57, 2.32], [3.12, 7.4, 7.83], [0.08, 6.76, 4.42], [3.7, 8.3, 2.55], [5.04, 4.28, 5.93], [10.51, 3.33, 9.87], [10.35, 9.87, 3.27], [8.03, 1.59, 1.43], [2.06, 2.16, 4.49]], "Mg": [[3.9, 10.7, 7.57], [2.66, 4.75, 9.56], [4.78, 2.45, 9.68]], "O": [[8.81, 2.93, 3.91], [4.36, 4.92, 8.43], [1.75, 1.84, 0.59], [5.58, 6.89, 9.56], [5.53, 0.34, 6.77], [0.4, 10.57, 5.51], [6.49, 10.69, 0.76], [9.04, 10.71, 9.92], [1.06, 4.43, 0.14], [10.44, 0.09, 7.92], [7.87, 0.73, 8.01], [4.76, 8.92, 7.11], [8.64, 0.32, 3.81], [9.24, 5.51, 3.9], [10.34, 7.59, 2.43], [3.41, 1.46, 8.44], [6.0, 2.67, 7.93], [1.99, 6.44, 2.49], [4.35, 10.8, 2.26], [6.93, 5.46, 7.83], [3.98, 5.21, 3.75], [2.09, 6.56, 9.67], [9.03, 6.77, 6.87], [1.61, 9.1, 3.78], [4.59, 8.58, 0.07], [2.96, 10.72, 5.62], [5.35, 1.79, 0.44], [6.73, 4.66, 4.06], [10.33, 2.15, 0.96], [1.37, 4.68, 4.36], [4.21, 2.32, 4.25], [8.29, 2.85, 10.45], [8.91, 10.0, 1.16], [0.07, 10.85, 0.53], [4.81, 6.6, 6.1], [6.28, 4.46, 10.22], [7.36, 3.98, 1.46], [6.4, 1.67, 2.9], [4.87, 8.77, 4.46], [2.22, 8.92, 0.59], [7.02, 8.16, 5.82], [9.58, 8.55, 5.12], [10.43, 8.53, 10.53], [5.63, 6.5, 1.22], [8.37, 4.31, 6.09], [7.17, 8.73, 2.6], [2.97, 3.28, 6.47], [2.51, 3.71, 2.26], [3.92, 10.97, 10.82], [1.55, 3.37, 8.72], [7.29, 1.74, 5.69], [9.53, 4.68, 8.4], [0.64, 0.85, 2.86], [8.64, 9.32, 7.55], [1.65, 8.27, 6.18], [3.53, 3.65, 10.94], [8.77, 5.47, 11.09], [2.99, 9.43, 9.04], [7.21, 8.24, 0.04], [9.96, 1.53, 5.77], [1.2, 1.54, 6.86]], "Si": [[8.26, 4.37, 4.48], [2.47, 5.09, 3.25], [1.81, 9.63, 5.31], [11.05, 0.61, 6.54], [8.66, 1.58, 4.79], [8.94, 10.7, 8.31], [4.96, 0.28, 0.88], [5.8, 5.39, 8.98], [5.74, 7.46, 11.06], [2.36, 2.42, 7.7], [2.19, 3.4, 0.67], [8.51, 5.3, 7.37], [3.28, 9.48, 10.62], [5.38, 8.11, 5.86], [0.43, 1.16, 1.29], [6.63, 1.4, 7.2], [7.36, 9.4, 1.18], [9.99, 9.95, 10.99], [8.56, 8.23, 6.32], [7.72, 4.25, 11.01]]}}, "density": {"method": "The volume that VASP's r²SCAN+rVV10 gave after the learned potential's quench.", "known_error": "It was 4% from the measured density (root mean square) in 45 oxide glasses and dense films.", "g_per_cm3": 3.96}, "thermal_conductivity": {"method": "Calculated by the harmonic theory of Allen and Feldman, in r²SCAN+rVV10 without spin, by our plane-wave PAW DFT code. That relaxed the cell's atoms again at its volume, to 0.003 eV/Å, and found its force constants by perturbation theory, at 500 eV and Γ. They were interpolated to 4×4×4 wavevectors, with the long-ranged forces of the Born charges. A mode's diffusivity sums its couplings to the others by the heat flux, and we gave that sum's delta function a Gaussian's standard deviation of 1.3 meV, which is four spacings of the lower half of the modes. The modes have Bose–Einstein statistics, and the structure is frozen at every temperature. Anharmonicity, the long free paths of sound waves, any electrons' heat and a film's interfaces are left out.", "known_error": "It usually reads low, and it failed its check on films. For about 55 bulk oxide glasses at room temperature, it gave a median 0.8 of the measured value, and 0.65 to 1.1 for eight in ten. About a quarter of those were measured as diffusivities, which we multiplied by our own heat capacities. For 19 oxide and nitride films the median was 0.8 too, but that range was 0.5 to 1.6, and it predicted the changes between one laboratory's films no better than assuming none. In–Zn and In–Ga–Zn oxides read 0.45 to 0.75, and no oxide of Hf or Zr could be checked. Other temperatures are nearly unchecked, and the cold values can be much lower still, as Si₃N₄'s was at 100 K.", "cautions": ["Some of these results are doubtful; see the notes after them."], "at_300_k_w_per_m_k": 0.661, "along_x_y_and_z_at_300_k_w_per_m_k": [0.662, 0.667, 0.654], "by_temperature_w_per_m_k": {"100 K": 0.357, "150 K": 0.478, "200 K": 0.561, "250 K": 0.619, "300 K": 0.661, "400 K": 0.717, "500 K": 0.751, "600 K": 0.773}, "notes_on_the_results": {"cautions": ["In this cell, some interpolated modes away from Γ are imaginary, and are left out."]}}, "dielectric_response": {"method": "Perturbation theory in r²SCAN+rVV10 by our DFT code, on a shifted 2×2×2 mesh, with the ions' part from the harmonic modes at Γ. One soft mode can dominate that part in a cell.", "known_error": "These weren't themselves checked against measurements. In 356 oxide cells both constants were a median 2% above those of a method in VASP, whose static constant erred by about 25% against measured oxides. That one was 1.6 to 1.8 times too high for five of nine films with much La or Zr, and only 0.4 to 0.6 of the four highest measured constants, those of Nb₂O₅, SrTa₂O₆, LaLuO₃ and a bismuth borate.", "electronic_dielectric_constant": 2.95, "static_dielectric_constant": 11.9, "mean_born_charges_e": {"La": 3.9, "Mg": 2.12, "O": -1.93, "Si": 3.22}}, "run_times": ["r²SCAN+rVV10 relaxation, perturbation theory with a field and Allen–Feldman sums in our DFT code (96 atoms): 450 s on 16 vCPUs (AMD EPYC)."]}